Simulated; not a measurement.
{"formula": "SrZnIrO5", "space_group": "C2/c", "property": "electric field gradients and quadrupole couplings", "method": {"name": "r²SCAN", "program": "dft", "known_error": "These runs use the DFT code's usual PAW data, as the ground state did."}, "notes": ["The gradients are for atoms at rest. Vzz is the tensor's principal value of largest size. A coupling is the size of eQVzz/h, for the isotope's tabulated quadrupole moment Q (Stone, IAEA, INDC(NDS)-0833, 2021). A site's number counts its element's sites in the structure's order.", "Spin–orbit coupling is left out, which can move the gradients at and beside Ir. In our tests it moved some heavy elements' by next to nothing, and Bi's in Bi₂Se₃ by over half.", "The gradients are those of the magnetic state, whose order, uneven filling of the orbitals or slight distortion can give a site a gradient or an asymmetry that the structure's symmetry forbids. Where it makes a site's atoms differ, the largest is given. An NQR line leaves out the hyperfine field of that order, which would split it.", "The gradient at Ir depends on how its open d shell is filled, which spin–orbit coupling, left out here, can change. In our tests on four salts of Fe with nearly degenerate d orbitals, the splittings were mostly 1.6 to 3 times too large.", "The remaining notes are on the crystal's structure and ground state.", "With spin–orbit coupling a gap in r²SCAN is usually too narrow, so it needn't be nearer the real one than the gap without.", "The magnetic orders were compared without spin–orbit coupling, which is strong on Ir, and can change which is lowest.", "r²SCAN can choose the wrong magnetic order, or give one to a crystal that really has none."], "caution": "The crystal's structure or ground state is in some doubt; see the notes after the results.", "structure": {"cell": {"a": 6.605, "b": 9.383, "c": 7.229, "beta": 111.18}, "sites": [["Sr", "4e", 0, 0.3392, 0.25], ["Zn", "4e", 0, 0.6876, 0.25], ["Ir", "4a", 0, 0, 0], ["O", "4e", 0, 0.069, 0.25], ["O", "8f", 0.1, 0.1883, 0.5923], ["O", "8f", 0.2021, 0.4419, 0.9364]], "relaxed_in": "r²SCAN", "starting_structure": "a calculated one from the Alexandria database"}, "values": {"sites": {"Sr": {"Vzz_1e21_V_per_m2": 10.8, "asymmetry": 0.46, "isotope": "87Sr", "quadrupole_coupling_size_MHz": 79.6, "highest_NQR_line_MHz": 13.0}, "Zn": {"Vzz_1e21_V_per_m2": 3.95, "asymmetry": 0.16, "isotope": "67Zn", "quadrupole_coupling_size_MHz": 11.7, "highest_NQR_line_MHz": 3.48}, "Ir": {"Vzz_1e21_V_per_m2": 12.7, "asymmetry": 0.28, "Vzz_axis": "towards a neighbouring O", "isotope": "191Ir", "quadrupole_coupling_size_MHz": 250, "highest_NQR_line_MHz": 127}, "O1": {"Vzz_1e21_V_per_m2": 10.9, "asymmetry": 0.15, "isotope": "17O", "quadrupole_coupling_size_MHz": 6.72, "highest_NQR_line_MHz": 2.01}, "O2": {"Vzz_1e21_V_per_m2": 7.91, "asymmetry": 0.56, "isotope": "17O", "quadrupole_coupling_size_MHz": 4.9, "highest_NQR_line_MHz": 1.39}, "O3": {"Vzz_1e21_V_per_m2": 8.67, "asymmetry": 0.18, "isotope": "17O", "quadrupole_coupling_size_MHz": 5.36, "highest_NQR_line_MHz": 1.6}}}, "ground_state": {"method": "r²SCAN", "program": "dft", "energy_above_hull_meV_per_atom": 29, "magnetic_order": "antiferromagnetic"}, "notes_on_the_results": {"notes": ["By Löwdin's projections in the DFT code, Ir's d orbitals hold 6.54 electrons, and dxy + dx²−y² − (dxz + dyz)/2 − dz² is +0.02, with z along the axis of Vzz. These counts move charge from anions to cations, so they compare only between sites with like neighbours, and to about 0.03 electron. A positive imbalance makes Vzz more positive, but uneven p orbitals, which aren't counted, often outweigh it.", "The gradient at Ir is less sure than the known error says.", "The remaining notes are on the crystal's structure and ground state.", "The ground state's band edges weren't searched for again with spin–orbit coupling, so its gap with that may be too wide.", "Without a U, the gap in r²SCAN of a compound with moments on an open d shell can be several times too narrow."]}, "run_times": {"this_property": ["r²SCAN single point with electric field gradients (32 atoms, 96 k-points, spin-polarised): 28 s on 16 vCPUs (Intel Xeon).", "r²SCAN single point (32 atoms, 96 k-points, spin-polarised): 40 s on 16 vCPUs (AMD EPYC).", "Together these used 18 vCPU-minutes."]}}